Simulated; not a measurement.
{"material": "amorphous Hf₈₆Zr₈Al₆ oxide", "family": "amorphous high-κ oxides", "design": {"base": "Hf", "second": "Al", "second_percent": 6, "third": "Zr", "third_percent": 8, "fourth": null, "fourth_percent": 0, "nitrogen": 0}, "nominal_atomic_percent": {"Al": 2.02, "Hf": 28.96, "O": 66.33, "Zr": 2.69}, "method": "One cell of this glass, which learned potentials quenched from the melt and DFT then relaxed. One cell's values scatter about the glass's. Springs kept the hot anions from pairing. So fast a quench leaves more disorder than a real glass has, and the composition may really crystallise or unmix. VASP then calculated the cells in r²SCAN+rVV10 at one k-point, without spin. A cell counts as relaxed if no force is over 0.15 eV/Å. A learned potential proposes how the ions follow a strain or a field, and directions in which it slides are pinned. That can leave one cell's modulus a fifth too high. The moduli are Voigt's averages, an upper bound. Neighbours are counted within 1.32 times the cation's usual distance to its three nearest anions, and their means are over the cations. The mean bond length averages each kind of bond's median. The formation energy is from the elements' crystals and molecules, whose runs had their own cutoff and k-meshes, with no correction. The electrons' responses are plain r²SCAN's. The spectrum is of independent electrons on a finer mesh, with the empty bands raised by HSE06's shift. Tauc's line is fitted where α is 30,000 to 200,000 per cm, and no gap is given where it ends well below the cells' lowest transitions. The index is at 633 nm, from ε∞ in a finite field, with that spectrum's dispersion.", "check_against_measurements": {"summary": "Against measurements on dense films and bulk glasses of oxides and oxynitrides, this method's mean error, and its root-mean-square error in a change, were: density 1% low and 5% (45 cases); Young's modulus 18% low and 21% (29 cases); index 1% high and 3% (34 cases); dielectric constant κ 3% low and 37% (76 cases); Tauc gap 13% low and 23% (31 cases, and 1 with no value). Over amorphous materials of all sorts, they were 1% high and 2% for 50 bond lengths, and 1% high and 13% for 53 coordination numbers. No formation energy or thermal conductivity was compared.", "properties": {"density": {"bar": "met", "least_change_taken_as_resolved": "12%"}, "Young's modulus": {"bar": "missed, with an error in a change of 21% (23% among films), against a bar of 11% and 64% for predicting no change", "least_change_taken_as_resolved": "26%"}, "refractive index": {"bar": "missed, with an error in a change of 4.1% among films, against a bar of 3.5% and 19% for predicting no change", "least_change_taken_as_resolved": "7%"}, "dielectric constant κ": {"bar": "missed, with an error in a change of 37% (45% among films), against a bar of 15% and 90% for predicting no change", "least_change_taken_as_resolved": "57%"}, "Tauc gap": {"bar": "missed, with an error in a change of 23%, against a bar of 9% and 39% for predicting no change", "least_change_taken_as_resolved": "26%"}, "mean bond length": {"bar": "missed, with an error in a change of 2.7% among films, against a bar of 2% and 22% for predicting no change", "least_change_taken_as_resolved": "4%"}, "mean coordination number": {"bar": "missed, with an error in a change of 13% (15% among films), against a bar of 10% and 69% for predicting no change", "least_change_taken_as_resolved": "17%"}}}, "atoms_in_the_cell": {"Al": 2, "Hf": 29, "O": 65, "Zr": 2}, "density_g_per_cm3": 9.269, "youngs_modulus_gpa": 169.834, "mean_coordination": 6.424, "mean_bond_length_angstrom": 2.095, "formation_energy_ev_per_atom": -3.709, "static_dielectric_constant": 20.195, "refractive_index": 2.111, "tauc_gap_ev": 5.432, "bulk_modulus_gpa": 154.798, "shear_modulus_gpa": 64.47, "electronic_dielectric_constant": 4.327, "hse06_gap_between_levels_at_gamma_ev": 5.035, "failures": [], "structure_from_the_learned_potential": {"cubic_cell_side_angstrom": 10.513, "positions_angstrom": {"Al": [[1.91, 1.966, 7.614], [5.327, 8.87, 5.867]], "Hf": [[8.917, 3.872, 6.938], [8.823, 1.761, 1.911], [7.422, 6.805, 5.096], [3.581, 0.073, 9.164], [4.381, 3.975, 6.943], [0.192, 3.824, 9.94], [1.966, 9.209, 6.136], [3.719, 3.303, 9.912], [4.398, 1.175, 4.99], [5.567, 8.513, 2.783], [3.762, 6.419, 4.591], [4.997, 1.523, 1.861], [8.944, 8.968, 7.242], [5.34, 5.305, 1.586], [9.243, 8.932, 2.357], [4.591, 7.096, 9.521], [0.717, 7.88, 9.697], [8.738, 5.518, 2.281], [1.326, 3.556, 5.242], [1.855, 5.1, 1.838], [1.75, 0.769, 2.947], [1.805, 8.301, 2.449], [9.671, 0.942, 5.138], [6.776, 10.224, 10.327], [2.091, 5.969, 7.735], [7.123, 3.081, 9.864], [6.717, 0.944, 7.352], [6.861, 3.677, 4.484], [8.074, 6.34, 9.709]], "O": [[5.258, 9.925, 4.306], [3.764, 7.662, 2.914], [3.462, 1.872, 3.177], [9.162, 7.667, 5.634], [0.764, 5.746, 9.3], [0.881, 1.992, 9.155], [1.937, 9.957, 10.026], [6.912, 8.249, 6.479], [0.543, 2.098, 4.055], [2.271, 0.11, 7.513], [3.625, 1.962, 8.35], [3.957, 5.407, 0.021], [6.432, 6.853, 8.911], [0.459, 9.659, 3.35], [1.78, 6.875, 1.006], [2.63, 5.187, 5.829], [7.612, 9.898, 8.553], [4.138, 5.874, 7.84], [8.909, 5.519, 4.284], [5.082, 4.766, 5.216], [9.161, 2.473, 10.47], [5.998, 1.222, 9.292], [8.118, 0.158, 6.195], [1.059, 4.863, 3.692], [8.457, 2.685, 5.361], [1.868, 7.53, 4.398], [1.007, 7.431, 6.791], [0.33, 1.281, 1.541], [10.288, 4.715, 1.219], [2.608, 7.639, 8.925], [5.709, 2.435, 6.185], [5.474, 3.781, 8.769], [8.276, 3.433, 2.797], [6.656, 5.393, 3.192], [3.7, 1.392, 0.276], [5.705, 10.118, 1.595], [3.677, 5.11, 2.829], [8.877, 4.556, 8.951], [1.989, 3.631, 0.51], [7.454, 5.016, 6.269], [9.341, 7.41, 8.649], [5.15, 3.349, 0.943], [7.27, 4.838, 0.552], [2.37, 3.93, 8.172], [10.507, 9.899, 6.077], [8.558, 7.159, 0.961], [7.56, 8.102, 3.282], [4.984, 9.19, 9.609], [5.02, 10.457, 6.757], [2.984, 2.555, 5.958], [5.578, 7.235, 1.031], [10.318, 9.572, 8.718], [8.747, 0.357, 3.378], [2.591, 0.069, 4.799], [0.328, 2.32, 6.616], [7.907, 2.457, 8.041], [5.532, 7.391, 4.624], [6.987, 1.664, 0.954], [5.874, 2.128, 3.656], [0.117, 4.878, 6.338], [2.813, 9.923, 2.023], [3.715, 8.099, 6.13], [0.24, 8.874, 0.891], [8.636, 10.227, 0.75], [10.23, 7.155, 2.922]], "Zr": [[0.152, 0.363, 10.184], [0.162, 6.53, 4.947]]}}, "structure_relaxed_by_dft": {"cubic_cell_side_angstrom": 10.495, "positions_angstrom": {"Al": [[1.909, 1.964, 7.599], [5.307, 8.852, 5.863]], "Hf": [[8.892, 3.853, 6.93], [8.81, 1.762, 1.904], [7.399, 6.788, 5.094], [3.599, 0.08, 9.128], [4.381, 3.958, 6.943], [0.193, 3.817, 9.924], [1.957, 9.193, 6.121], [3.708, 3.294, 9.896], [4.387, 1.176, 4.98], [5.56, 8.491, 2.78], [3.749, 6.402, 4.585], [4.982, 1.506, 1.856], [8.935, 8.952, 7.229], [5.338, 5.285, 1.577], [9.228, 8.918, 2.352], [4.588, 7.082, 9.495], [0.729, 7.874, 9.681], [8.721, 5.516, 2.275], [1.315, 3.55, 5.234], [1.85, 5.103, 1.83], [1.745, 0.789, 2.943], [1.81, 8.308, 2.444], [9.642, 0.937, 5.131], [6.769, 10.192, 10.314], [2.085, 5.958, 7.719], [7.102, 3.067, 9.86], [6.698, 0.933, 7.352], [6.839, 3.661, 4.475], [8.068, 6.322, 9.692]], "O": [[5.239, 9.907, 4.308], [3.752, 7.652, 2.918], [3.451, 1.896, 3.176], [9.14, 7.641, 5.641], [0.76, 5.737, 9.291], [0.901, 1.991, 9.146], [1.952, 9.925, 9.997], [6.893, 8.245, 6.467], [0.527, 2.099, 4.045], [2.273, 0.119, 7.491], [3.639, 1.974, 8.316], [3.963, 5.388, 0.013], [6.432, 6.835, 8.886], [0.467, 9.663, 3.339], [1.792, 6.878, 0.996], [2.607, 5.181, 5.823], [7.607, 9.882, 8.544], [4.137, 5.853, 7.821], [8.894, 5.52, 4.271], [5.052, 4.745, 5.197], [9.137, 2.475, 10.449], [5.97, 1.202, 9.283], [8.103, 0.151, 6.187], [1.067, 4.857, 3.687], [8.434, 2.673, 5.352], [1.858, 7.541, 4.395], [0.996, 7.418, 6.783], [0.337, 1.3, 1.528], [10.274, 4.715, 1.218], [2.615, 7.618, 8.901], [5.699, 2.42, 6.173], [5.475, 3.776, 8.76], [8.252, 3.432, 2.793], [6.636, 5.387, 3.192], [3.698, 1.388, 0.264], [5.692, 10.089, 1.595], [3.672, 5.116, 2.813], [8.863, 4.542, 8.928], [1.991, 3.633, 0.513], [7.424, 4.983, 6.241], [9.325, 7.403, 8.641], [5.158, 3.332, 0.936], [7.271, 4.832, 0.561], [2.363, 3.922, 8.161], [10.487, 9.874, 6.056], [8.55, 7.164, 0.955], [7.553, 8.071, 3.274], [4.98, 9.164, 9.593], [4.993, 10.434, 6.761], [2.965, 2.549, 5.954], [5.564, 7.222, 1.03], [10.317, 9.553, 8.687], [8.727, 0.354, 3.367], [2.581, 0.078, 4.784], [0.311, 2.31, 6.612], [7.875, 2.445, 8.031], [5.514, 7.377, 4.621], [6.971, 1.645, 0.959], [5.857, 2.11, 3.648], [0.105, 4.865, 6.328], [2.828, 9.931, 2.02], [3.702, 8.078, 6.127], [0.248, 8.871, 0.888], [8.633, 10.214, 0.752], [10.225, 7.156, 2.915]], "Zr": [[0.165, 0.354, 10.172], [0.161, 6.518, 4.941]]}}, "run_times": ["melt and quench on the learned potential PET-MAD-S 1.6 (with VASP's single points, to correct its pressure), 6 runs (98 to 101 atoms): 4,024 to 8,072 s each on 4 vCPUs (AMD EPYC, Intel Xeon).", "r²SCAN+rVV10 relaxation in VASP, 6 runs (98 to 101 atoms): 285 to 1,090 s each on 16 vCPUs (AMD EPYC, Intel Xeon).", "r²SCAN response to a field in VASP, 4 runs (98 to 101 atoms): 1,479 to 1,903 s each on 16 vCPUs (AMD EPYC).", "r²SCAN+rVV10 force constants in VASP, 4 runs (98 to 101 atoms): 327 to 826 s each on 16 vCPUs (AMD EPYC).", "r²SCAN+rVV10 elastic constants in VASP, 6 runs (98 to 101 atoms): 812 to 1,308 s each on 16 vCPUs (AMD EPYC, Intel Xeon).", "HSE06 levels in VASP, 4 runs (98 to 101 atoms): 207 to 326 s each on 16 vCPUs (AMD EPYC).", "r²SCAN optical spectrum in VASP, 4 runs (98 to 101 atoms): 555 to 800 s each on 16 vCPUs (AMD EPYC, Intel Xeon)."]}